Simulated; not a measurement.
{"formula": "Pb4O2SCl2", "space_group": "C2/m", "property": "Bader charges", "method": {"name": "r²SCAN+rVV10, with Bader's analysis of the density", "program": "our DFT code", "known_error": "In our tests on over 100 crystals, our DFT code's and VASP's mean charges of an element differed by 0.01 e in the median, and by about 0.3 e at most, in perchlorates, where our DFT code's match a calculation with all the electrons."}, "notes": ["Sites are numbered by element in the order of the structure's list, and are given only where an element's atoms differ by 0.05 e or more.", "A Bader charge is not an oxidation state: in a salt it's usually smaller, and in an alloy it also counts how the atoms share the space.", "Our own script averages the atoms' charges, and gives any maximum of the density on a bond between two like atoms of a non-metal or metalloid to those atoms.", "The values leave out spin–orbit coupling.", "The remaining notes are on the crystal's structure and ground state.", "Without spin–orbit coupling, the gap in r²SCAN+rVV10 of a compound of Pb, Bi or Po can be far wider than the real one, as it is in PbTe and Bi₂Te₃.", "With spin–orbit coupling a gap in r²SCAN+rVV10 is usually too narrow, so it needn't be nearer the real one than the gap without."], "structure": {"cell": {"a": 15.657, "b": 3.953, "c": 7.383, "beta": 109.19}, "sites": [["Pb", "4i", 0.213, 0, 0.1721], ["Pb", "4i", 0.4628, 0, 0.2383], ["O", "4i", 0.3226, 0, 0.0239], ["S", "2a", 0, 0, 0], ["Cl", "4i", 0.1309, 0, 0.5739]], "relaxed_in": "r²SCAN+rVV10", "starting_structure": "a calculated one from the Alexandria database"}, "values": {"mean_charges_e": {"Pb": 1.25, "O": -1.23, "S": -1.07, "Cl": -0.74}, "charges_of_unlike_sites_e": {"Pb1": 1.31, "Pb2": 1.19}, "mean_basin_volumes_Å3": {"Pb": 24.9, "O": 14.0, "S": 27.2, "Cl": 30.4}}, "ground_state": {"method": "r²SCAN+rVV10", "program": "our DFT code", "energy_above_hull_meV_per_atom": 7, "magnetic_order": "none"}, "run_times": {"this_property": ["Our DFT code, r²SCAN+rVV10 single point with Bader charges (9 atoms, 200 k-points): 45 s on 4 vCPUs (Intel Xeon)."]}}